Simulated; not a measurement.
{"step": "CHCHCHC* → CCHCHC* + H*", "face": "IrAl(110)", "about": "Part of a network of reactions for the thermal atomic layer deposition of IrAl on itself. The slab was cut from the crystal at rev-vdW-DF2's lattice (a = 3.006 Å), and is 6.5 Å thick, with its lowest 50% of atoms held and Al and Ir outermost. In rev-vdW-DF2 it had the lowest surface energy, by only 1 to 3%, of 8 endings of 5 low-index faces that aren't polar, each in its smallest cell, at chemical potentials midway between those of the film's equilibria with its two neighbouring solids. In rev-vdW-DF2's tests of this slab with Cl, CO and an adatom, a finer k-mesh than the energies' moved an energy of adsorption by up to 0.04 eV (2.2%), a wider cell (where the site was the same) by 0.02 eV (1.0%), and more held layers by 0.08 eV (4.1%), where the percentages are of those energies' mean size.", "method": "Plane-wave PAW DFT in our DFT code. rev-vdW-DF2 made the structures and vibrations, from starts that learned potentials proposed, and r²SCAN+rVV10, optB88-vdW and RPBE are single points on those structures. optB88-vdW is close kin to rev-vdW-DF2, so their agreement shows little, and RPBE has no dispersion, so it binds large fragments too weakly. A star marks what is adsorbed. Each fragment is alone in its cell on a clean face, where a film that grows is crowded and rough. Energies are electronic, with no zero-point energy unless they say so. The slab is Al32Ir32, with its lowest 32 atoms held, in a cell of 1.02 nm² by 22.5 Å, with a dipole correction. Its k-mesh is 2×2 shifted for structures and 3×3 for energies, which are extrapolated from a Gaussian smearing of 0.2 eV. Each energy had a search for lower electronic states. rev-vdW-DF2's also tested for a magnet, and the other methods have spin only where it found one. Wavenumbers are with the slab held still, so by the reduced mass the stretch of a bond to one of its atoms is too low, by up to about half where that atom is much the lighter. Reactants and products are each at their lowest found, and apart, from runs that aren't among those timed here. Atoms count as bonded within 1.22 times the sum of their covalent radii plus 0.1 Å, and hollows of different stacking aren't told apart.", "search": "The learned potential PET-MAD began 18 scans and 40 guesses with the bonds half made, and refined the lowest, which it also tried at 24 other places. Another learned potential climbed from 32 copies of the lowest tops. DFT tried 1 of the lowest paths, and a lower one may exist. Moves between sites and conformers are taken to be faster than the step. One calculator jumped between all these structures, which is the likely cause of any warning on its trajectory's energy.", "known_errors": ["Against 15 barriers of small molecules on Ru, Rh, Ir and NiAl, derived from measurements (three are those of functionals that match molecular beams, one of them RPBE), the mean absolute error was 0.41 eV (46% of the mean size) in rev-vdW-DF2, 0.50 (55%) in r²SCAN+rVV10, 0.35 (39%) in optB88-vdW and 0.16 (18%) in RPBE. On average rev-vdW-DF2 put the 7 from the gas 0.56 eV (77%) too low, the 5 splittings on the surface 0.29 eV (31%) too low and the 3 recombinations 0.28 eV (22%) too high. In rev-vdW-DF2, 29 differences between them of over 0.2 eV (0.87 on average) were 58% off, and 86% had the right sign. So rev-vdW-DF2 missed our pass mark (0.2 eV and 25%, with differences under 50% off and 85% right in sign). RPBE met it. Trends between faces are barely tested. No measured case had a halogen, a precursor or a large ligand, or was on Mo or a silicide.", "A random 162 steps were searched again on PET-MAD alone, about three times as hard and from another seed. In rev-vdW-DF2 its top was over 0.1 eV lower (about 14% of a typical barrier) in 24, and that much higher in 11. Only 10 of the lower ones were converged saddles that lead to the products, and those were at most 0.5 eV lower.", "As a test of the program alone, VASP made r²SCAN+rVV10 single points on the same structures for 1099 steps of smaller fragments without spin. Its barriers differed from our DFT code's by a mean 0.004 eV (0.6% of their mean size), and by at most 0.03."], "outcome": "The top is a saddle that was converged on DFT's forces, with a negative curvature along its mode. DFT relaxations from its two sides gave the structures before and after it. Those could stop at 0.05 eV/Å, so either may be a shelf and no true minimum.", "top_above_the_reactants_eV": {"rev-vdW-DF2": 0.34, "r²SCAN+rVV10": 0.28, "optB88-vdW": 0.46, "RPBE": 0.45, "range": "0.18 eV, 47% of their mean size (0.18 eV without RPBE)"}, "reaction_energy_eV": {"rev-vdW-DF2": -0.31, "r²SCAN+rVV10": -0.38, "optB88-vdW": -0.21, "RPBE": -0.19, "range": "0.19 eV, 70% of their mean size (0.17 eV without RPBE)", "signs": "agree"}, "rates": {"about": "By transition-state theory, at kT/h over the highest in free energy of the top and the two sides, with no tunnelling, diffusion or count of equivalent paths. Where two fragments meet, a constant is per site, and is to be multiplied by both coverages. The adsorbate's atoms vibrate harmonically on a rigid slab, with imaginary modes and those under 50 cm⁻¹ raised to that, which understates the entropy of what is loosely bound.", "°C": [200, 300, 400], "forward": {"rev-vdW-DF2_zero_point_change_to_the_top_eV": -0.14, "rev-vdW-DF2_prefactor_over_the_top_at_300_°C_per_s": "4.6e+12", "log10_rate_constant_per_s": {"rev-vdW-DF2": [10.6, 11.0, 11.3], "r²SCAN+rVV10": [11.2, 11.5, 11.7], "optB88-vdW": [9.2, 9.9, 10.3], "RPBE": [9.4, 10.0, 10.4], "range": [2.0, 1.6, 1.4], "range_without_RPBE": [2.0, 1.6, 1.4]}}, "backward": {"rev-vdW-DF2_zero_point_change_to_the_top_eV": -0.02, "rev-vdW-DF2_prefactor_over_the_top_at_300_°C_per_s": "3.1e+12", "log10_rate_constant_per_s": {"rev-vdW-DF2": [5.8, 7.0, 7.8], "r²SCAN+rVV10": [5.7, 6.9, 7.7], "optB88-vdW": [5.5, 6.7, 7.6], "RPBE": [5.8, 7.0, 7.8], "range": [0.3, 0.3, 0.2], "range_without_RPBE": [0.3, 0.3, 0.2]}}}, "in_rev-vdW-DF2": {"apart": {"CHCHCHC*": "C to 1 Al and 2 Ir; C to 1 Al and 1 Ir", "CCHCHC*": "C to 1 Al and 2 Ir (×2)", "H*": "H to 1 Ir"}, "along_the_path": {"before": {"eV_against_the_top_on_the_structures_mesh": -0.34, "parting_C6–H7_Å": 1.1, "bonded": "C to 1 Al and 2 Ir; C to 1 Al and 1 Ir"}, "top": {"eV_against_the_top_on_the_structures_mesh": 0.0, "parting_C6–H7_Å": 1.49, "bonded": "C to 1 Al and 2 Ir (×2); H to 1 Ir"}, "after": {"eV_against_the_top_on_the_structures_mesh": -0.44, "parting_C6–H7_Å": 2.46, "bonded": "C to 1 Al and 2 Ir (×2); H to 1 Ir"}}, "at_the_top": {"bonds_to_the_slab_Å": {"C1–Ir(s)": [2.04, 2.06], "C1–Al(s)": [2.15], "C6–Ir(s)": [2.04, 2.13], "C6–Al(s)": [2.16], "H7–Ir(s)": [1.7]}, "own_bonds_Å": {"C1–C2": 1.4, "C2–H3": 1.09, "C2–C4": 1.44, "C4–H5": 1.09, "C4–C6": 1.4}, "bader_charge_e": -1.31, "bader_charges_e": {"C1": -0.7, "C2": -0.03, "H3": 0.05, "C4": -0.01, "H5": 0.06, "C6": -0.68, "H7": 0.01}, "work_function_eV": {"clean": 5.22, "with_it": 4.61}, "d_band_centre_of_the_bonded_atoms_when_clean_eV": -1.69, "largest_move_of_a_slab_atom_Å": 0.25, "wavenumbers_cm-1": "727i 119 254 325 404 438 461 469 506 592 761 777 855 1025 1170 1225 1336 1408 1846 3042 3057", "structure_Å": "C1 0.00 0.00 1.18; C2 -0.81 -0.14 2.31; H3 -0.83 0.60 3.12; C4 -1.63 -1.31 2.35; H5 -2.29 -1.53 3.20; C6 -1.54 -2.12 1.22; H7 -1.79 -3.54 1.60; Al(s) -1.36 1.16 -0.01; Ir(s) -0.18 -1.53 -0.19; Ir(s) 1.31 0.89 -0.11; Al(s) -3.08 -1.28 -0.04; Ir(s) -1.97 -3.77 -0.07"}}, "run_times": ["a search for a fragment's poses with the learned potential PET-MAD (71 atoms): 232 s on 16 vCPUs (AMD EPYC).", "a search for a step's saddles with the learned potential PET-MAD (71 atoms): 409 s on 16 vCPUs (Intel Xeon).", "rev-vdW-DF2 search for a saddle and its ends in our DFT code, with the learned potential PET-MAD choosing the steps (71 atoms): 311 s on 16 vCPUs (Intel Xeon).", "rev-vdW-DF2 relaxation of a slab in our DFT code (64 atoms): 18 s on 16 vCPUs (AMD EPYC).", "rev-vdW-DF2 single point on a slab in our DFT code, with a search for lower electronic states, 3 runs (64 to 71 atoms): 18 to 221 s each on 16 vCPUs (AMD EPYC).", "r²SCAN+rVV10 single point on a slab in our DFT code, with a search for lower electronic states, 2 runs (64 to 71 atoms): 67 to 102 s each on 16 vCPUs (AMD EPYC).", "optB88-vdW single point on a slab in our DFT code, with a search for lower electronic states, 2 runs (64 to 71 atoms): 24 s each on 16 vCPUs (AMD EPYC).", "RPBE single point on a slab in our DFT code, with a search for lower electronic states, 2 runs (64 to 71 atoms): 18 to 63 s each on 16 vCPUs (AMD EPYC, Intel Xeon).", "searches for saddles and their ends with a learned potential, and not DFT (71 atoms): 17 s on one shared H100.", "rev-vdW-DF2 force constants of an adsorbate by finite differences in our DFT code, 2 runs (71 atoms): 244 to 395 s each on 16 vCPUs (AMD EPYC, Intel Xeon)."]}